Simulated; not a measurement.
{"formula": "LaPO4", "space_group": "Pnma", "property": "band gap", "method": {"name": "HSE06, without phonons or spin–orbit coupling, but for the values that name the coupling", "program": "dft"}, "values": {"band_gap_eV": 6.7, "gap_type": "direct", "valence_top_at": "Γ", "conduction_bottom_at": "Γ", "least_direct_gap_eV": 6.7, "band_gap_with_spin_orbit_eV": 6.69}, "measured": ["Measured on LaPO4 (P21/c): band gap 8.7 eV."], "structure": {"cell": {"a": 7.446, "b": 5.223, "c": 9.179}, "sites": [["La", "4c", 0.0179, 0.25, 0.1965], ["P", "4c", 0.2527, 0.25, 0.5797], ["O", "4c", 0.202, 0.25, 0.4175], ["O", "4c", 0.4628, 0.25, 0.5841], ["O", "8d", 0.1899, 0.0071, 0.6568]], "relaxed_in": "r²SCAN", "starting_structure": "a calculated one from the Alexandria database"}, "ground_state": {"method": "r²SCAN", "program": "dft", "energy_above_hull_meV_per_atom": 57, "band_gap_eV": 5.08, "magnetic_order": "none"}, "notes_on_the_results": {"notes": ["The gap with spin–orbit coupling is HSE06's, less the 0.01 eV that the coupling takes from the gap in r²SCAN on this structure.", "The remaining notes are on the crystal's structure and ground state.", "The crystal lies 57 meV per atom above another structure of this formula, a measured one (COD 9001647) in space group P2_1/c."], "on_the_method": {"known_error": "In our tests on 19 crystals other than halides to which it gave over 6 eV, HSE06 missed the measured gap, mostly an edge of absorption, by 0.65 eV on average, and was usually too narrow."}}, "run_times": {"this_property": ["HSE06 single point with band energies (24 atoms, 18 k-points, bands at 7 k-points): 20 s on 16 vCPUs (AMD EPYC).", "r²SCAN+SOC single point with band energies (24 atoms, 45 k-points, with a search for the band edges over many further k-points): 21 s on 16 vCPUs (AMD EPYC).", "Together these used 11 vCPU-minutes.", "Of these, the runs added for a study of the band edges with spin–orbit coupling (methods run: r²SCAN+SOC) used 5.6 vCPU-minutes.", "A calculation may also rest on runs that weren't added for it."]}}